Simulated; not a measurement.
{"formula": "LaNiGa2", "space_group": "Cmmm", "property": "surface energy and work function", "of": {"face": "(0 0 1)", "termination": "half a plane of La2Ga, with Ni2Ga3 at 2.12 Å beneath it as cut"}, "method": {"name": "r²SCAN on a slab", "program": "dft", "known_error": "In our r²SCAN tests, work functions were 0.2 eV too low on average and up to 0.7 (37 faces of 16 crystals), and five elements' mean surface energies within 21% of measurement; compounds' are untested."}, "notes": ["The slab has no spin, so any moment that Ni would take up at the face is left out.", "The surface stress is rough: in our test on one face of a metal, it went from 0.8 to 1.9 N/m with the mesh and the thickness.", "The cut leaves half of one plane on each side, and a face that ends in a whole plane can have very different values.", "The cut breaks 21.5 La–Ga (3.23 to 3.38 Å), 10.8 La–Ni (3.24 Å), 5.4 Ga–Ga (3.00 Å) and 5.4 Ni–Ga (2.46 Å) bonds per nm², for the two new faces together.", "The slab is bare and stoichiometric. A learned potential (PET-OMat) chose its cut and starting positions, from which r²SCAN relaxed it. A reconstruction may have been missed, and no other thickness was tried."], "values": {"surface_energy_J_per_m2": 1.24, "work_function_eV": 2.91, "tensile_surface_stress_averaged_over_directions_N_per_m": 1.2, "outer_atoms_move_out_from_slab_middle_A": {"La": -0.15, "Ga": 0.04}}, "structure": {"cell": {"a": 4.234, "b": 17.572, "c": 4.246}, "sites": [["La", "4i", 0, 0.3588, 0], ["Ni", "4j", 0, 0.0712, 0.5], ["Ga", "2a", 0, 0, 0], ["Ga", "2c", 0.5, 0, 0.5], ["Ga", "4j", 0, 0.2093, 0.5]], "relaxed_in": "r²SCAN", "starting_structure": "a calculated one from the Materials Project", "slab": {"atoms": 48, "thickness_A": 12.7, "surface_cell": {"a": 4.23, "b": 17.57, "gamma": 90.0}}}, "ground_state": {"method": "r²SCAN", "program": "dft", "energy_above_hull_meV_per_atom": 0, "magnetic_order": "none"}, "notes_on_the_results": {"notes": ["Another cut of this face gives 1.28 J/m², as the mean of its two sides."]}, "run_times": {"this_property": ["The learned potential PET-OMat, first guess at the structure, which DFT may not use (8 atoms): 10 s on 4 vCPUs (AMD EPYC).", "The learned potential PET-OMat, screening and relaxations of candidate slabs, 3 runs (at most 112 atoms): from 39 s (1 face) to 3.2 min (14 faces) on 16 vCPUs (AMD EPYC), summing to 4.6 min.", "r²SCAN relaxation in a fixed cell, 4 runs (cell with vacuum): from 45 s (32 atoms, 49 k-points, 4 steps) to 84 s (48 atoms, 27 k-points, 5 steps) on 16 vCPUs (AMD EPYC), summing to 3.8 min.", "r²SCAN single point, 8 runs: from 23 s (8 atoms, 1,248 k-points) to 91 s (48 atoms, 52 k-points, cell with vacuum) on 16 vCPUs (AMD EPYC), summing to 7.8 min.", "Together these used 4.3 vCPU-hours.", "These runs were for 4 cuts of its faces together."]}}